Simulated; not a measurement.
{"material": "amorphous Mg₀.₇Hf₀.₃O₁.₃ on monolayer MoS₂", "family": "amorphous insulators on monolayer channels", "design": {"channel": "MoS2", "host": "Mg", "guest": "Hf", "share": 0.3, "nitrogen": 0}, "what": "one periodic stack of amorphous Mg₀.₇Hf₀.₃O₁.₃ and monolayer MoS₂, with two interfaces", "formula": "Hf17Mg39Mo12H8O77S24", "method": "A stack is periodic, with one perfect trigonal prismatic sheet of 12 formula units between the two faces of a film of the insulator. The film was melted and quenched alone by the learned potential PET-MAD, with every mass set to 25 u, and four hydrogens on each face, which extra anions balance (two H₂O in an oxide). Restraints kept it within 21 Å, the anions apart, and each hydrogen on an anion near its face. That potential, with D3's dispersion, laid the sheet on the film and set the stack's height. Then r²SCAN+rVV10 relaxed its atoms for up to about eight steps at Γ, and r²SCAN at one other k-point lined up the sheet and the film's middle by the potentials at their atoms. The insulator's edges are medians over 6 cells of the glass alone, which PET-MAD quenched and r²SCAN relaxed. They are from PBE0 with 1/ε∞ of exact exchange, in one snapshot of PET-MAD's zero-point and 300 K vibrations. The sheet is cut from the 2H crystal, as r²SCAN+rVV10 relaxes that. Its edges are the free sheet's in HSE06, each moved as spin–orbit coupling moves r²SCAN's. The code is our DFT code, but for the crystal, the spin–orbit shifts and the glass's ε∞, which are VASP's.", "check_against_measurements": {"summary": "This method failed its check, against 20 barriers for holes by photoemission on MoS₂ and WS₂ of one or more layers. A change of insulator was 1.31 eV off (root mean square), where 0.5 was allowed and predicting no change gives 1.28. The values were 1.0 eV off, and the worst, one each of TiO₂ and ZnO, 2.5 eV. Three changes of channel on silica were 0.95 eV off, against 0.57. Six conduction edges by internal photoemission were from 0.4 eV too low to 1.4 eV too high. These figures are from before hydrogen was tethered to the anions in the melt. The channel's gap, which the barrier for electrons subtracts, is unchecked, as are the density, the permittivity and the bonds.", "properties": {}}, "caveats": ["The barriers rest on the dipoles of the film's faces, which the potential and the assumed amount of hydrogen set, and the standard errors leave that out. The potential feels no long-range field, and nothing keeps a film unpolarised. So a stack's barriers are for the film's middle, between faces whose own can differ by 2 eV. An insulator that is grown on a sheet may meet it quite differently, and its screening of the sheet's gap isn't included.", "A stack has a gap if r²SCAN gives it over 0.3 eV at its one k-point. The others are averaged in, and the mean is unsound if they are the majority.", "By our own rule, a cell is partly crystallised if its cations' strongest Bragg peak is over half a perfect crystal's. Glassy ones have 0.15 to 0.4 of it, and some lie between.", "The hybrid's gaps of these glasses can miss those of real films by about 2 eV either way. Silica's is 9.9 eV against a measured 8.9 (Afanas'ev and Stesmans, 2000).", "The quick quench leaves defects in some films, such as molecules of water, or silicon with under four anions."], "this_stack": {"electron_barrier_ev": 3.282, "hole_barrier_ev": 0.623, "r2scan_gap_at_one_k_point_ev": 1.405}, "mean_of_all_stacks": {"electron_barrier_ev": 3.022, "hole_barrier_ev": 0.886, "percent_with_a_gap": 100.0}, "partly_crystallised": false, "strongest_bragg_peak_of_the_cations": 0.247, "closest_pair_across_without_hydrogen": {"atoms": "S–O", "angstrom": 3.06}, "hydrogens_on_no_anion": 0, "oxygens_with_two_or_more_hydrogens": 0, "quench_ps": 15.0, "structure_from_learned_potential": {"lattice_angstrom": [[11.0, 0.0, 0.0], [-5.5, 9.526, 0.0], [0.0, 0.0, 25.575]], "sites_fractional": [["Mo", 0.1669, 0.6639, 0.061], ["S", 0.834, 0.3307, 0.0007], ["S", 0.8336, 0.3312, 0.1221], ["Mo", 0.3341, 0.9973, 0.0616], ["S", 0.0001, 0.6641, 0.0003], ["S", 0.0005, 0.664, 0.1219], ["Mo", 0.1657, 0.1629, 0.0631], ["S", 0.8336, 0.8309, 0.0007], ["S", 0.833, 0.8311, 0.1219], ["Mo", 0.3335, 0.4976, 0.0623], ["S", 0.0016, 0.1643, 0.0013], ["S", 0.9988, 0.1643, 0.1228], ["Mo", 0.5005, 0.8307, 0.061], ["S", 0.1673, 0.4965, 0.0007], ["S", 0.1663, 0.4983, 0.1224], ["Mo", 0.5015, 0.3302, 0.0626], ["S", 0.1675, 0.9987, 0.0014], ["S", 0.1675, 0.9965, 0.1231], ["Mo", 0.6668, 0.664, 0.0615], ["S", 0.3326, 0.3278, 0.0036], ["S", 0.3341, 0.3313, 0.1236], ["Mo", 0.8335, 0.9977, 0.0615], ["S", 0.5001, 0.6629, 0.0008], ["S", 0.5011, 0.6658, 0.1223], ["Mo", 0.6671, 0.1636, 0.0614], ["S", 0.3337, 0.8312, 0.0003], ["S", 0.3338, 0.8303, 0.1217], ["Mo", 0.8339, 0.4977, 0.0613], ["S", 0.5006, 0.1644, 0.0009], ["S", 0.5012, 0.1628, 0.1226], ["Mo", 0.0004, 0.8306, 0.0616], ["S", 0.6661, 0.4967, 0.001], ["S", 0.6687, 0.499, 0.1224], ["Mo", 0.0005, 0.3307, 0.0617], ["S", 0.6675, 0.9977, 0.0004], ["S", 0.6663, 0.9972, 0.1219], ["O", 0.145, 0.2861, 0.4866], ["Hf", 0.173, 0.8751, 0.8162], ["Mg", 0.5146, 0.9146, 0.4815], ["O", 0.5657, 0.9861, 0.5583], ["Mg", 0.1439, 0.6409, 0.7127], ["Mg", 0.4487, 0.8509, 0.6214], ["Hf", 0.7418, 0.9494, 0.5614], ["Mg", 0.4821, 0.5225, 0.8381], ["Hf", 0.3591, 0.2478, 0.3655], ["Mg", 0.2652, 0.2393, 0.8502], ["O", 0.9019, 0.4879, 0.6067], ["O", 0.1233, 0.4752, 0.5763], ["Mg", 0.9009, 0.4499, 0.2841], ["O", 0.7035, 0.722, 0.3012], ["O", 0.3737, 0.396, 0.8941], ["O", 0.9789, 0.8551, 0.2422], ["O", 0.7235, 0.4851, 0.7363], ["O", 0.855, 0.0706, 0.4927], ["Mg", 0.944, 0.8004, 0.523], ["O", 0.0483, 0.4553, 0.7529], ["O", 0.3336, 0.354, 0.5952], ["O", 0.3064, 0.662, 0.6627], ["O", 0.1489, 0.6615, 0.8621], ["O", 0.3037, 0.2054, 0.2846], ["Hf", 0.4271, 0.6625, 0.7266], ["O", 0.1165, 0.7444, 0.4123], ["O", 0.3333, 0.5386, 0.7899], ["O", 0.4299, 0.3116, 0.4439], ["O", 0.6302, 0.1438, 0.4667], ["Mg", 0.5406, 0.4637, 0.7078], ["O", 0.6164, 0.6281, 0.4105], ["O", 0.1112, 0.9185, 0.3281], ["O", 0.561, 0.1677, 0.7596], ["Mg", 0.7523, 0.9056, 0.7433], ["Hf", 0.6142, 0.4919, 0.4659], ["Hf", 0.6718, 0.5511, 0.3375], ["Mg", 0.6865, 0.8299, 0.4261], ["O", 0.1822, 0.0452, 0.6365], ["O", 0.3709, 0.9241, 0.829], ["O", 0.1139, 0.2646, 0.8204], ["Mg", 0.2364, 0.8057, 0.517], ["O", 0.9892, 0.6988, 0.7919], ["Mg", 0.4842, 0.6737, 0.5359], ["O", 0.3406, 0.9365, 0.4592], ["Hf", 0.8956, 0.8699, 0.3226], ["Mg", 0.2993, 0.735, 0.4185], ["O", 0.3132, 0.8093, 0.3367], ["O", 0.5782, 0.7741, 0.6065], ["O", 0.2379, 0.9553, 0.7444], ["Mg", 0.8483, 0.2706, 0.7499], ["Mg", 0.0064, 0.0666, 0.7953], ["O", 0.6608, 0.5396, 0.6379], ["O", 0.9855, 0.3267, 0.2975], ["Hf", 0.3524, 0.0561, 0.6093], ["O", 0.4548, 0.4497, 0.3414], ["Mg", 0.3343, 0.1699, 0.747], ["O", 0.9662, 0.0615, 0.293], ["O", 0.8509, 0.8697, 0.8001], ["Mg", 0.3419, 0.7164, 0.8349], ["O", 0.8389, 0.8398, 0.5733], ["Mg", 0.1744, 0.9427, 0.4217], ["O", 0.675, 0.5476, 0.8344], ["Mg", 0.2559, 0.4753, 0.6282], ["Mg", 0.0796, 0.4134, 0.3693], ["Hf", 0.5361, 0.3906, 0.5892], ["O", 0.2481, 0.5352, 0.4063], ["O", 0.5681, 0.2301, 0.609], ["O", 0.8063, 0.307, 0.6799], ["Hf", 0.4408, 0.9601, 0.7499], ["O", 0.3507, 0.4575, 0.6974], ["O", 0.8244, 0.6338, 0.4759], ["Mg", 0.0665, 0.8891, 0.6853], ["O", 0.056, 0.9566, 0.4766], ["O", 0.4962, 0.5037, 0.5242], ["Hf", 0.1697, 0.3595, 0.7531], ["O", 0.5085, 0.8226, 0.4049], ["Hf", 0.1167, 0.7405, 0.3283], ["O", 0.4245, 0.3234, 0.7967], ["Mg", 0.3088, 0.2929, 0.517], ["O", 0.0312, 0.6966, 0.6738], ["Mg", 0.5975, 0.2157, 0.683], ["Mg", 0.1674, 0.4838, 0.4956], ["Mg", 0.9944, 0.5292, 0.8143], ["O", 0.2804, 0.8566, 0.5903], ["O", 0.9566, 0.234, 0.4045], ["O", 0.8821, 0.1143, 0.7474], ["O", 0.7099, 0.414, 0.2994], ["O", 0.6879, 0.1132, 0.3433], ["O", 0.3832, 0.1611, 0.5378], ["O", 0.633, 0.8246, 0.4977], ["O", 0.1535, 0.1663, 0.729], ["O", 0.1559, 0.0345, 0.8372], ["O", 0.8526, 0.1031, 0.6156], ["O", 0.9606, 0.4518, 0.4652], ["O", 0.4368, 0.2641, 0.6804], ["O", 0.0869, 0.3107, 0.6643], ["O", 0.8102, 0.3513, 0.8191], ["Hf", 0.8365, 0.233, 0.4671], ["Mg", 0.9597, 0.0953, 0.6789], ["O", 0.2985, 0.7391, 0.7596], ["Hf", 0.7896, 0.673, 0.7809], ["Mg", 0.8675, 0.129, 0.3378], ["Mg", 0.7368, 0.7471, 0.6382], ["Mg", 0.6546, 0.2639, 0.3532], ["Mg", 0.4373, 0.6036, 0.3828], ["O", 0.835, 0.2773, 0.543], ["O", 0.8614, 0.9522, 0.3891], ["O", 0.4546, 0.1384, 0.3734], ["Hf", 0.0258, 0.106, 0.4467], ["O", 0.9929, 0.5255, 0.353], ["Mg", 0.4999, 0.9646, 0.3577], ["Hf", 0.9335, 0.3206, 0.6158], ["Mg", 0.8777, 0.4984, 0.5332], ["Hf", 0.9203, 0.5814, 0.4197], ["O", 0.4506, 0.0019, 0.6699], ["O", 0.5017, 0.7081, 0.8604], ["Mg", 0.8336, 0.5164, 0.6714], ["Mg", 0.6295, 0.1878, 0.546], ["O", 0.8804, 0.8835, 0.6888], ["O", 0.1775, 0.1246, 0.396], ["O", 0.3273, 0.6914, 0.501], ["Mg", 0.2516, 0.245, 0.6597], ["Mg", 0.4502, 0.1432, 0.4612], ["O", 0.7064, 0.4285, 0.4035], ["Mg", 0.6231, 0.3556, 0.7984], ["O", 0.0417, 0.6966, 0.5347], ["O", 0.0323, 0.6398, 0.2576], ["O", 0.5643, 0.8784, 0.7353], ["O", 0.8824, 0.688, 0.3587], ["Mg", 0.0957, 0.6591, 0.6036], ["O", 0.6618, 0.394, 0.5263], ["O", 0.6188, 0.6675, 0.7341], ["Mg", 0.1247, 0.046, 0.2658], ["H", 0.016, 0.2857, 0.2711], ["H", 0.9185, 0.8457, 0.2133], ["H", 0.3556, 0.2898, 0.2645], ["H", 0.0069, 0.6995, 0.2375], ["H", 0.7954, 0.2918, 0.8488], ["H", 0.5724, 0.7704, 0.8843], ["H", 0.3401, 0.4288, 0.922], ["H", 0.1384, 0.656, 0.8996]]}, "structure_after_r2scan": {"lattice_angstrom": [[11.0, 0.0, 0.0], [-5.5, 9.526, 0.0], [0.0, 0.0, 25.575]], "sites_fractional": [["Mo", 0.1572, 0.7019, 0.0816], ["S", 0.8229, 0.3672, 0.0211], ["S", 0.8235, 0.369, 0.1434], ["Mo", 0.3236, 0.0353, 0.0824], ["S", 0.9898, 0.7019, 0.0202], ["S", 0.9888, 0.7024, 0.1405], ["Mo", 0.1566, 0.2023, 0.0828], ["S", 0.8224, 0.8689, 0.0208], ["S", 0.8234, 0.868, 0.1431], ["Mo", 0.3234, 0.5355, 0.0826], ["S", 0.9903, 0.2019, 0.0215], ["S", 0.9896, 0.2023, 0.1437], ["Mo", 0.4901, 0.8684, 0.0824], ["S", 0.1572, 0.5347, 0.0209], ["S", 0.1568, 0.536, 0.1434], ["Mo", 0.4902, 0.3683, 0.0826], ["S", 0.1579, 0.0372, 0.0211], ["S", 0.1561, 0.0351, 0.1434], ["Mo", 0.6566, 0.7014, 0.0821], ["S", 0.3231, 0.3685, 0.0222], ["S", 0.3238, 0.3689, 0.1439], ["Mo", 0.8232, 0.0352, 0.0825], ["S", 0.4897, 0.7016, 0.0213], ["S", 0.4906, 0.702, 0.1435], ["Mo", 0.6564, 0.2013, 0.0825], ["S", 0.3243, 0.8693, 0.021], ["S", 0.3227, 0.8677, 0.1434], ["Mo", 0.822, 0.5343, 0.0814], ["S", 0.4901, 0.2018, 0.0214], ["S", 0.4901, 0.2015, 0.1437], ["Mo", 0.9898, 0.8697, 0.0812], ["S", 0.6551, 0.5342, 0.0207], ["S", 0.6572, 0.5352, 0.1434], ["Mo", 0.9904, 0.3689, 0.0823], ["S", 0.6565, 0.035, 0.0214], ["S", 0.6566, 0.0348, 0.1437], ["O", 0.1486, 0.2799, 0.4821], ["Hf", 0.1831, 0.8649, 0.8126], ["Mg", 0.5195, 0.925, 0.4753], ["O", 0.5675, 0.9884, 0.5532], ["Mg", 0.1527, 0.6346, 0.7086], ["Mg", 0.4571, 0.8423, 0.6188], ["Hf", 0.7477, 0.9529, 0.5535], ["Mg", 0.4803, 0.5002, 0.8391], ["Hf", 0.3532, 0.2528, 0.3607], ["Mg", 0.2637, 0.2225, 0.851], ["O", 0.906, 0.4862, 0.6016], ["O", 0.1255, 0.467, 0.5745], ["Mg", 0.8885, 0.4139, 0.2787], ["O", 0.7105, 0.7104, 0.2935], ["O", 0.3688, 0.3758, 0.8983], ["O", 0.0174, 0.8392, 0.2547], ["O", 0.7311, 0.4788, 0.7344], ["O", 0.8638, 0.0716, 0.4865], ["Mg", 0.9555, 0.8064, 0.5086], ["O", 0.0527, 0.4489, 0.7489], ["O", 0.3455, 0.348, 0.5916], ["O", 0.3175, 0.6548, 0.6599], ["O", 0.1564, 0.6538, 0.8587], ["O", 0.3186, 0.1926, 0.2789], ["Hf", 0.4306, 0.6492, 0.725], ["O", 0.1225, 0.723, 0.4011], ["O", 0.3343, 0.5238, 0.7882], ["O", 0.4269, 0.3075, 0.4382], ["O", 0.6302, 0.1412, 0.4592], ["Mg", 0.5519, 0.4611, 0.7032], ["O", 0.6188, 0.6202, 0.4017], ["O", 0.1108, 0.9214, 0.3397], ["O", 0.5978, 0.1585, 0.7559], ["Mg", 0.7578, 0.8944, 0.737], ["Hf", 0.6206, 0.4883, 0.4575], ["Hf", 0.6774, 0.5367, 0.3289], ["Mg", 0.6719, 0.818, 0.4176], ["O", 0.1977, 0.0395, 0.6316], ["O", 0.3828, 0.9171, 0.8253], ["O", 0.1182, 0.2514, 0.8175], ["Mg", 0.2409, 0.7916, 0.5117], ["O", 0.995, 0.6922, 0.7899], ["Mg", 0.4877, 0.6717, 0.5272], ["O", 0.3431, 0.9213, 0.4539], ["Hf", 0.8919, 0.8594, 0.324], ["Mg", 0.2955, 0.7031, 0.4144], ["O", 0.2975, 0.809, 0.3136], ["O", 0.5885, 0.7733, 0.5972], ["O", 0.2492, 0.9499, 0.7417], ["Mg", 0.8271, 0.2473, 0.747], ["Mg", 0.0079, 0.0555, 0.7915], ["O", 0.6692, 0.5404, 0.6336], ["O", 0.9758, 0.2948, 0.2886], ["Hf", 0.3613, 0.0449, 0.6017], ["O", 0.4629, 0.4438, 0.3303], ["Mg", 0.3309, 0.1613, 0.7485], ["O", 0.9501, 0.0344, 0.2844], ["O", 0.8533, 0.8602, 0.7954], ["Mg", 0.3493, 0.7058, 0.8316], ["O", 0.8451, 0.8405, 0.5596], ["Mg", 0.1897, 0.922, 0.4101], ["O", 0.678, 0.5372, 0.8342], ["Mg", 0.2591, 0.4659, 0.6258], ["Mg", 0.0831, 0.3906, 0.3573], ["Hf", 0.5497, 0.3992, 0.5817], ["O", 0.2551, 0.5205, 0.3883], ["O", 0.5664, 0.2328, 0.6051], ["O", 0.8102, 0.3026, 0.675], ["Hf", 0.4528, 0.9547, 0.7456], ["O", 0.353, 0.4458, 0.695], ["O", 0.833, 0.6289, 0.465], ["Mg", 0.0762, 0.8877, 0.682], ["O", 0.0771, 0.9655, 0.4593], ["O", 0.5065, 0.5043, 0.5173], ["Hf", 0.1663, 0.3474, 0.7498], ["O", 0.4965, 0.8023, 0.3896], ["Hf", 0.1004, 0.7301, 0.315], ["O", 0.4285, 0.3006, 0.8026], ["Mg", 0.3138, 0.2846, 0.5116], ["O", 0.0397, 0.6933, 0.6709], ["Mg", 0.6001, 0.2104, 0.679], ["Mg", 0.1587, 0.4662, 0.4975], ["Mg", 0.9998, 0.5209, 0.8099], ["O", 0.2875, 0.8431, 0.5851], ["O", 0.9387, 0.2264, 0.3976], ["O", 0.8859, 0.1067, 0.7433], ["O", 0.7006, 0.3899, 0.2922], ["O", 0.6683, 0.0927, 0.3311], ["O", 0.391, 0.1508, 0.5297], ["O", 0.6278, 0.8299, 0.4884], ["O", 0.1544, 0.1539, 0.7251], ["O", 0.1582, 0.0185, 0.835], ["O", 0.8557, 0.0965, 0.6106], ["O", 0.9675, 0.4474, 0.4629], ["O", 0.4468, 0.2587, 0.6872], ["O", 0.0894, 0.3035, 0.6609], ["O", 0.818, 0.3464, 0.8189], ["Hf", 0.8359, 0.2293, 0.4633], ["Mg", 0.9638, 0.0911, 0.6741], ["O", 0.3061, 0.7314, 0.7569], ["Hf", 0.7914, 0.6611, 0.7801], ["Mg", 0.8502, 0.1093, 0.3317], ["Mg", 0.7525, 0.7497, 0.6267], ["Mg", 0.6336, 0.2398, 0.3485], ["Mg", 0.4436, 0.5986, 0.3662], ["O", 0.8337, 0.2693, 0.5396], ["O", 0.8512, 0.9471, 0.3848], ["O", 0.4282, 0.1207, 0.3717], ["Hf", 0.0311, 0.1107, 0.4366], ["O", 0.9917, 0.5066, 0.3436], ["Mg", 0.4813, 0.9386, 0.3427], ["Hf", 0.935, 0.3146, 0.6123], ["Mg", 0.8835, 0.5021, 0.5279], ["Hf", 0.9268, 0.5645, 0.4108], ["O", 0.4572, 0.9972, 0.6653], ["O", 0.5005, 0.6882, 0.8615], ["Mg", 0.8419, 0.5113, 0.6687], ["Mg", 0.6277, 0.1897, 0.5404], ["O", 0.8867, 0.8792, 0.6809], ["O", 0.1582, 0.1852, 0.373], ["O", 0.3178, 0.6667, 0.4931], ["Mg", 0.268, 0.2382, 0.6579], ["Mg", 0.4446, 0.1326, 0.4538], ["O", 0.7048, 0.4152, 0.3962], ["Mg", 0.6291, 0.3432, 0.7968], ["O", 0.0462, 0.7001, 0.5294], ["O", 0.0158, 0.5968, 0.2482], ["O", 0.5688, 0.8664, 0.7288], ["O", 0.885, 0.6727, 0.3513], ["Mg", 0.0966, 0.6597, 0.5994], ["O", 0.6702, 0.3946, 0.5195], ["O", 0.6218, 0.6558, 0.7342], ["Mg", 0.131, 0.0436, 0.274], ["H", 0.9969, 0.2406, 0.2644], ["H", 0.9557, 0.7984, 0.2254], ["H", 0.3757, 0.2689, 0.2558], ["H", 0.006, 0.6514, 0.2213], ["H", 0.8051, 0.2849, 0.8477], ["H", 0.5843, 0.758, 0.8784], ["H", 0.3317, 0.414, 0.923], ["H", 0.1442, 0.6464, 0.896]]}, "definitions": "The barrier for holes is the channel's valence edge less the insulator's, and that for electrons is the insulator's conduction edge less the channel's. By our own rule, the glass's valence edge passes over one filled level for every 20 anions, which in oxides usually puts it 0.2 to 0.7 eV under the highest, and with nitrogen can put it further. Its conduction edge passes over up to as many empty levels that are spread over fewer than ten atoms.", "run_times": ["r²SCAN and HSE06 on the channel in our DFT code, 2 runs (3 to 12 atoms): 8 to 30 s each on 16 vCPUs (AMD EPYC, Intel Xeon).", "melt, quench and vibrations of the glass with PET-MAD, 6 runs (115 atoms): 2,476 to 5,601 s each on 4 vCPUs (AMD EPYC).", "r²SCAN relaxation of the glass in our DFT code, 6 runs (115 atoms): 113 to 581 s each on 16 vCPUs (AMD EPYC, Intel Xeon).", "levels of the glass in our DFT code, once with HSE06 and twice with dielectric-dependent PBE0, 6 runs (115 atoms): 352 to 670 s each on 16 vCPUs (AMD EPYC, Intel Xeon).", "melt and quench of the film with PET-MAD, 16 runs (141 atoms): 2,370 to 2,700 s each on 4 vCPUs (AMD EPYC).", "relaxation of the sheet on the film with PET-MAD and D3, 16 runs (177 atoms): 572 to 743 s each on 4 vCPUs (AMD EPYC).", "r²SCAN+rVV10 relaxation of the stack in our DFT code, 16 runs (177 atoms): 87 to 175 s each on 16 vCPUs (AMD EPYC, Intel Xeon)."]}